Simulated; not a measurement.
{"formula": "C18H17NO2S", "space_group": "P2_1", "property": "relaxed structure and formation energy", "method": {"name": "r²SCAN+rVV10", "program": "dft", "known_error": "On molecular and organic crystals with hydrogen in our tests, none with a Hubbard U, it put 14 formation energies 0.1 eV per atom below their measured enthalpies, and made volumes 5% too small, on average. Its competing phases and elements may have used any of our builds. Put on one zero, their energies agreed within 0.13 meV per atom in nine of ten, but about one magnetic run in fifty ended in another state."}, "notes": ["The hull is built from a list of measured and predicted phases of these elements, in the same method. Most of those were relaxed by a learned potential and then loosely by DFT, which in a few left the potential's cell as it was.", "The formation energy leaves out zero-point energy, which matters with so much hydrogen, and in our tests those of compounds rich in N–H bonds lay 0.06 to 0.19 eV per atom below their measured enthalpies.", "The cohesive energy is relative to free atoms, and not to free molecules.", "An organic compound can lie far above the hull and still keep, since its bonds change only over high barriers.", "The groups are judged by their atoms' distances, and leave out bonds to metals.", "A label such as C1 counts that element's sites, in the structure's order.", "The formation energy is relative to graphite, H₂ molecules, O₂ molecules, N₂ molecules and orthorhombic S₈.", "Our list of phases has no other structure of this formula, so none was compared.", "In a crystal of molecules, the gap in r²SCAN+rVV10 was typically 35 to 45% narrower than by G₀W₀ in our tests."], "structure": {"cell": {"a": 5.646, "b": 7.873, "c": 16.505, "beta": 96.91}, "sites": [["C", "2a", 0.0021, 0, 0.2997], ["C", "2a", 0.0384, 0.5912, 0.9938], ["C", "2a", 0.0849, 0.5425, 0.9166], ["C", "2a", 0.065, 0.7067, 0.2657], ["C", "2a", 0.1375, 0.1609, 0.6986], ["C", "2a", 0.1353, 0.8765, 0.2655], ["C", "2a", 0.2028, 0.4544, 0.6667], ["C", "2a", 0.1974, 0.5506, 0.0629], ["C", "2a", 0.1876, 0.5788, 0.2188], ["C", "2a", 0.227, 0.8404, 0.5205], ["C", "2a", 0.2711, 0.2847, 0.6651], ["C", "2a", 0.2913, 0.4517, 0.9068], ["C", "2a", 0.3169, 0.4461, 0.255], ["C", "2a", 0.3576, 0.4354, 0.3448], ["C", "2a", 0.4081, 0.4622, 0.0536], ["C", "2a", 0.4178, 0.9234, 0.8742], ["C", "2a", 0.4502, 0.4129, 0.9755], ["C", "2a", 0.4744, 0.7687, 0.5429], ["H", "2a", 0.0403, 0.0779, 0.1356], ["H", "2a", 0.0174, 0.7104, 0.1275], ["H", "2a", 0.0564, 0.132, 0.2988], ["H", "2a", 0.1222, 0.1629, 0.999], ["H", "2a", 0.0982, 0.7755, 0.5541], ["H", "2a", 0.1888, 0.0281, 0.6976], ["H", "2a", 0.1728, 0.8209, 0.4555], ["H", "2a", 0.2209, 0.9761, 0.5339], ["H", "2a", 0.3114, 0.5515, 0.6432], ["H", "2a", 0.2938, 0.912, 0.2383], ["H", "2a", 0.2638, 0.8552, 0.8918], ["H", "2a", 0.3293, 0.415, 0.8463], ["H", "2a", 0.4305, 0.2486, 0.6387], ["H", "2a", 0.3551, 0.0383, 0.8411], ["H", "2a", 0.3859, 0.8451, 0.0309], ["H", "2a", 0.393, 0.3315, 0.4896], ["H", "2a", 0.4786, 0.6329, 0.5311], ["O", "2a", 0.3125, 0.5453, 0.3925], ["O", "2a", 0.453, 0.2849, 0.37], ["N", "2a", 0.1402, 0.6163, 0.137], ["S", "2a", 0.4566, 0.2891, 0.2008]], "relaxed_in": "r²SCAN+rVV10", "before_relaxation": {"source": "a measured one from the Crystallography Open Database", "space_group": "P2_1", "cell": {"a": 5.905, "b": 7.947, "c": 16.797, "beta": 97.61}, "sites": [["C", "2a", 0.0323, 0, 0.2987], ["C", "2a", 0.0453, 0.5902, 0.9956], ["C", "2a", 0.086, 0.5455, 0.92], ["C", "2a", 0.0856, 0.7111, 0.2637], ["C", "2a", 0.1102, 0.169, 0.7026], ["C", "2a", 0.1559, 0.8778, 0.2656], ["C", "2a", 0.1631, 0.4587, 0.6695], ["C", "2a", 0.1996, 0.5517, 0.0631], ["C", "2a", 0.2009, 0.5817, 0.2179], ["C", "2a", 0.2252, 0.8477, 0.5235], ["C", "2a", 0.2326, 0.2923, 0.6694], ["C", "2a", 0.283, 0.457, 0.9096], ["C", "2a", 0.3323, 0.4546, 0.2532], ["C", "2a", 0.3783, 0.4455, 0.3422], ["C", "2a", 0.4015, 0.4652, 0.0534], ["C", "2a", 0.4261, 0.9283, 0.8756], ["C", "2a", 0.4364, 0.419, 0.9766], ["C", "2a", 0.4574, 0.7801, 0.5478], ["H", "2a", 0.0181, 0.0744, 0.1244], ["H", "2a", 0.0451, 0.7147, 0.1279], ["H", "2a", 0.0813, 0.1112, 0.2996], ["H", "2a", 0.0884, 0.1476, 0.9981], ["H", "2a", 0.1194, 0.7928, 0.5537], ["H", "2a", 0.1583, 0.0575, 0.7025], ["H", "2a", 0.181, 0.8277, 0.4672], ["H", "2a", 0.2246, 0.9665, 0.5338], ["H", "2a", 0.2481, 0.5419, 0.6482], ["H", "2a", 0.2879, 0.9072, 0.2442], ["H", "2a", 0.2967, 0.8714, 0.8936], ["H", "2a", 0.3109, 0.4241, 0.8587], ["H", "2a", 0.3629, 0.2636, 0.6469], ["H", "2a", 0.3716, 0.0336, 0.8509], ["H", "2a", 0.4315, 0.8599, 0.0303], ["H", "2a", 0.4344, 0.339, 0.4809], ["H", "2a", 0.461, 0.6618, 0.5339], ["O", "2a", 0.3379, 0.5531, 0.3883], ["O", "2a", 0.4772, 0.3004, 0.366], ["N", "2a", 0.1447, 0.6158, 0.1367], ["S", "2a", 0.4606, 0.2978, 0.1993]]}}, "values": {"formation_energy_eV_per_atom": -0.106, "energy_above_hull_meV_per_atom": 186, "cohesive_energy_eV_per_atom": 5.03, "band_gap_eV": 2.68, "gap_is_direct": false, "least_direct_gap_eV": 2.71, "density_g_per_cm3": 1.42, "volume_Å3_per_atom": 9.34, "magnetic_order": "none", "covalent_groups_of_non_metals_per_formula_unit": {"C18H17NO2S": 1}, "dimensions_of_bonding": 0, "is_polar": true, "nearest_neighbours_Å": {"H–N": 1.01, "C–H": 1.08, "C–O": 1.22, "C–C": 1.37, "C–S": 1.77}, "neighbours": {"C1, C2, C3, C5, C6, C7, C11, C12 and C17": "1 H at 1.08 to 1.09 Å and 2 C at 1.39 to 1.40 Å (C–C–C 119 to 122°)", "C4 and C15": "3 C at 1.39 to 1.49 Å", "C8 and C9": "2 C at 1.37 to 1.49 Å and 1 N at 1.38 to 1.40 Å", "C10": "3 H at 1.09 Å and 1 C at 1.51 Å", "C13": "2 C at 1.37 and 1.47 Å (120° apart) and 1 S at 1.77 Å", "C14": "2 O at 1.22 and 1.35 Å and 1 C at 1.47 Å", "C16": "2 H at 1.09 Å (109° apart), 1 C at 1.48 Å and 1 S at 1.83 Å (C–C–S 113°)", "C18": "2 H at 1.09 Å (109° apart), 1 O at 1.45 Å and 1 C at 1.51 Å (O–C–C 111°)", "H1, H3, H4, H5, H6, H7, H8, H9, H10, H11, H12, H13, H14, H15, H16 and H17": "1 C at 1.08 to 1.09 Å", "H2": "1 N at 1.01 Å", "O1": "1 C at 1.22 Å", "O2": "2 C at 1.35 and 1.45 Å (116° apart)", "N": "1 H at 1.01 Å and 2 C at 1.38 and 1.40 Å (C–N–C 138°)", "S": "2 C at 1.77 and 1.83 Å (100° apart)"}, "lowest_mixture_of_other_formulas": [{"formula": "C", "share_of_atoms": 0.404}, {"formula": "CH4", "space_group": "I-43m", "share_of_atoms": 0.288, "formation_energy_eV_per_atom": -0.258, "structure_is_from": "the Materials Project"}, {"formula": "H2O", "space_group": "R-3", "share_of_atoms": 0.154, "formation_energy_eV_per_atom": -1.067, "structure_is_from": "the Materials Project"}, {"formula": "(NH4)2S", "space_group": "Fm-3m", "share_of_atoms": 0.106, "formation_energy_eV_per_atom": -0.377, "structure_is_from": "OQMD"}, {"formula": "(NH4)2S5", "space_group": "P2_1/c", "share_of_atoms": 0.048, "formation_energy_eV_per_atom": -0.3, "structure_is_from": "the Materials Project"}], "energy_above_that_mixture_meV_per_atom": 186}, "measured": ["Measured at 295 K: a = 5.905 Å, b = 7.947 Å, c = 16.797 Å and β = 97.61° (Holczbauer et al., CrystEngComm, 2010; COD 7212344). The relaxed volume is 6.8% smaller. In the measured cell, the relaxed fractional coordinates put every atom but H within 0.25 Å of its measured place, and every H within 0.45 Å. A measured place of H is often rough, above all where it was found with X-rays, which hardly see H and put it too near the atom that it is bonded to."], "notes_on_the_results": {"notes": ["DFT reaches this structure both by itself and after a learned potential has taken the relaxation's first steps. No distortion of lower symmetry was looked for, except any that an order of spins or orbitals brings, so the crystal may be unstable against one.", "Its volume ends 7% smaller than in the measured structure from which it began. The calculation leaves out thermal and zero-point expansion.", "The strongest bonds, judged by their lengths, form separate C₁₈H₁₇O₂NS groups, and the shortest contact between those is H–O at 2.26 Å. Between atoms other than H it is C–O at 3.09 Å.", "No moments survive from a start with parallel spins.", "The band gap is indirect, from the zone-boundary point k = (0.5, 0, −0.5) to Γ. The least direct gap lies at the zone-boundary point k = (0.5, 0, −0.5). Here k is in the reciprocal axes of the conventional cell."]}, "run_times": {"relaxation_and_ground_state": ["The learned potential PET-MAD, first guess at the structure, which DFT may not use (78 atoms): 71 s on 4 vCPUs (AMD EPYC).", "r²SCAN+rVV10 single point, 2 runs (78 atoms, 12 k-points, spin-polarised): 29 to 34 s each on 16 vCPUs (Intel Xeon).", "r²SCAN+rVV10 relaxation, 4 runs (78 atoms): from 28 s (12 k-points, 14 steps) to 55 s (8 k-points, 13 steps) on 16 vCPUs, summing to 2.7 min.", "r²SCAN+rVV10 single point with band energies, 2 runs (78 atoms, 12 k-points): 38 s (bands at 16 k-points) and 71 s (bands at 57 k-points) on 16 vCPUs (Intel Xeon).", "Together these used 93 vCPU-minutes."]}}